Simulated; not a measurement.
{"formula": "InGa3N4", "space_group": "P-43m", "property": "point defect", "of": {"defect": "C on N's site"}, "method": {"name": "HSE06 supercell at one k-point, with the atoms held where r²SCAN left them after a search in PBEsol, and corrected for its size", "program": "VASP 6.6.1, with our DFT code for the band gap and the permittivities, and pydefect 0.10.1 for the correction", "known_error": "Only two deep acceptors' levels were checked, which were 0.06 and 0.13 eV deeper than measured."}, "notes": ["Charges from +1 to −1 were calculated, in a supercell of 72 atoms whose images lie 10.3 Å apart. There, at one mean-value k-point, away from Γ, VASP relaxed nine defect structures with PBEsol, and then, with r²SCAN, the best at each charge that the defect held. A relaxation stops, often at its first step in the second functional, once it is predicted to gain under 4 meV more in the first or 8 meV in the second, and that gain is counted. One that runs out of steps may have up to 50 meV left. The size correction (after Kumagai and Oba) uses a static permittivity of 11.0.", "Each charge's spin was chosen at a k-point that splits degenerate levels, and in PBEsol unless another came close there, so a higher one may be the true one. Only the nearest neighbours are listed, so longer bonds may be left out.", "The remaining notes are on the crystal's structure and ground state.", "The gap in r²SCAN is typically 20 to 30% too narrow, by our tests."], "caution": "Some of these results are doubtful; see the notes after them.", "structure": {"cell": {"a": 4.623}, "sites": [["In", "1a", 0, 0, 0], ["Ga", "3c", 0, 0.5, 0.5], ["N", "4e", 0.2645, 0.2645, 0.2645]], "relaxed_in": "r²SCAN", "starting_structure": "a calculated one from the Alexandria database"}, "values": {"host_band_gap_eV": 2.14, "stable_charges": [0, -1], "further_charges_may_be_stable": true, "transition_levels": [{"charges": "0/-1", "above_valence_band_eV": 1.12, "below_conduction_band_eV": 1.02}]}, "ground_state": {"method": "r²SCAN", "program": "our DFT code", "energy_above_hull_meV_per_atom": 55, "magnetic_order": "none"}, "notes_on_the_results": {"notes": ["VASP then ran HSE06 on four of the defect's structures and on the perfect cell, with the atoms held. Those are the states that were stable in r²SCAN or might become so, and the hybrid hasn't tested any other charge. The valence-band top is the perfect cell's highest level, moved by r²SCAN's step from its k-point to the true top, and the gap of 2.1 eV is HSE06's by our DFT code.", "A carrier is widely spread in the hybrid. In so small a cell its exchange with itself and the size correction then make its level too deep, so that isn't settled.", "A charge of +1 isn't counted, since its last carriers are probably the band's own, which only so small a cell holds near the defect.", "As the Fermi level rises through the gap, the defect's charge seems to go from +1 to 0, then −1. (+1/0) isn't settled, and came out 0.06 eV above the valence-band top and 2.08 eV below the conduction-band bottom. (0/−1) lies 1.12 eV above the valence-band top and 1.02 eV below the conduction-band bottom.", "Counting from the valence-band top, the study from r²SCAN's energies, in the same gap, has (0/−1) at 1.25 eV.", "At a charge of −1, it has 3 Ga at 1.95 Å and 1 In at 2.09 Å, where N had 3 Ga at 1.97 Å and 1 In at 2.12 Å. At a charge of 0, with one unpaired electron and 39% of the atoms' spin on one C, it has 3 Ga at 1.98 Å and 1 In at 2.20 Å, where N had 3 Ga at 1.97 Å and 1 In at 2.12 Å. At a charge of +1, with two unpaired electrons, it has 3 Ga at 2.00 Å and 1 In at 2.18 Å, where N had 3 Ga at 1.97 Å and 1 In at 2.12 Å.", "At a charge of +1 a carrier has a wide orbital, which in so small a cell gains up to 0.15 eV too much by exchange with itself, so it may be bound that much less."]}, "run_times": {"this_property": ["Our DFT code, r²SCAN single point (8 atoms, 5×5×5 k-mesh): 5 s on 4 vCPUs (Intel Xeon Platinum 8375C).", "Our DFT code, HSE06 single point (8 atoms, 128 k-points): 11 s on 16 vCPUs (AMD EPYC).", "Our DFT code, r²SCAN single point with band energies (8 atoms, 256 k-points, bands at 4 k-points): 3 s on 4 vCPUs (Intel Xeon 6975P-C).", "Our DFT code, r²SCAN DFPT Γ-point phonons, permittivity and Born charges with their ground state (8 atoms, 256 k-points, further k-points of its own for the field's response): 55 s on 4 vCPUs (Intel Xeon 6975P-C).", "pydefect, finite-size charge corrections, 16 runs: 2 to 3 s each on 4 vCPUs (AMD EPYC), summing to 34 s.", "Its runs, timed or not, include those on the perfect crystal, and the semilocal search for the defect's structures."]}}